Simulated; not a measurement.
{"formula": "YRuB4", "space_group": "Pbam", "property": "plasma frequency and Fermi velocity", "method": {"name": "r²SCAN", "program": "The DFT code and BoltzTraP2 26.3.1", "known_error": "In our tests on 28 metals, its plasma frequencies missed the measured ones by 13% in the median and were mostly too high, most of all in the magnets Fe and FeSn, at 1.7 and 2.6 times the measured."}, "notes": ["BoltzTraP2 interpolated the bands from 161 irreducible k-points. The sums over the Fermi surface are at 300 K, without spin–orbit coupling. The plasma frequency is Drude's, unscreened. All electrons are taken to have one mean free path λ, which isn't calculated. Correlations that make electrons heavier are left out."], "structure": {"cell": {"a": 5.948, "b": 11.507, "c": 3.554}, "sites": [["Y", "4g", 0.1283, 0.15, 0], ["Ru", "4g", 0.1399, 0.4075, 0], ["B", "4h", 0.0243, 0.6913, 0.5], ["B", "4h", 0.1118, 0.5465, 0.5], ["B", "4h", 0.1368, 0.9698, 0.5], ["B", "4h", 0.2119, 0.8148, 0.5]], "relaxed_in": "r²SCAN", "starting_structure": "a calculated one from the Materials Project"}, "values": {"plasma_frequency_eV": 2.77, "rms_fermi_velocity_1e5_m_per_s": 4.81, "resistivity_times_mean_free_path_1e-16_ohm_m2": 32.7, "lowest_plasma_frequency_eV": 2.6, "highest_plasma_frequency_eV": 2.88, "resistivity_times_mean_free_path_along_best_axis_1e-16_ohm_m2": 29.2, "resistivity_times_mean_free_path_along_worst_axis_1e-16_ohm_m2": 35.4}, "ground_state": {"method": "r²SCAN", "program": "dft", "energy_above_hull_meV_per_atom": 0, "magnetic_order": "none"}, "notes_on_the_results": {"notes": ["The plasma frequency is 2.88 eV along b, 2.81 along a and 2.60 along c, with a root mean square of 2.77. On their own k-mesh, these sums have 0.13 states per eV and atom at the Fermi level.", "The resistivity times λ is 29.2 × 10⁻¹⁶ Ω m² along a, 34.0 along b and 35.4 along c, with a harmonic mean of 32.7."]}, "run_times": {"this_property": ["r²SCAN single point with band energies, 3 runs (24 atoms, 210 k-points): from 12 s (bands at 66 k-points) to 25 s (bands at 320 k-points) on 16 vCPUs (AMD EPYC), summing to 51 s.", "BoltzTraP2, band interpolation and Boltzmann transport, 2 runs (24 atoms): 3 s (7 bands, 66 irreducible k-points) and 3 s (8 bands, 161 irreducible k-points) on 4 vCPUs (AMD EPYC).", "Together these used 14 vCPU-minutes."]}}